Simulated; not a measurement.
{"material": "amorphous Nb₀.₆Ti₀.₄O₂.₃ on 4H-SiC", "family": "amorphous insulators on GaN and silicon carbide", "design": {"channel": "4H-SiC", "host": "Nb", "guest": "Ti", "share": 0.4, "nitrogen": 0}, "what": "one periodic stack of amorphous Nb₀.₆Ti₀.₄O₂.₃ and 4H-SiC(0001), with two interfaces", "formula": "Nb18Ti12C120H24O81Si120", "method": "Quenched from the melt with the learned potential PET-MAD, and partly relaxed in r²SCAN with the channel's inner planes held. The barriers use this stack's line-up, HSE06 edges for the channel, and dielectric-dependent PBE0 edges for the vibrating glass. The channel is two mirrored halves, whose backs are capped with hydrogen and face each other across a gap.", "check_against_measurements": {"summary": "Barriers for holes were compared with 18 photoemission values from three groups, mostly of simple oxides on GaN. A change of insulator within one group's values was 0.63 eV off, against 1.03 eV for predicting no change, but among the metal oxides alone it was hardly better than predicting no change. Barriers for electrons failed the same check (1.6 eV off, no better than no change), and oxynitrides, the interface's own dipole and the other properties are unchecked.", "properties": {"barrier for holes": {"bar": "missed, with an error in a change of 0.63 eV, where 0.5 was allowed and predicting no change gives 1.03", "least_change_taken_as_resolved": "0.65 eV"}}, "failed": {"barrier for electrons": "an error in a change of 1.63 eV, against a bar of 0.50 and 1.60 for predicting no change"}}, "known_limit": "Against 12 measured cases on GaN and SiC, ten of this method's conduction edges were within about 0.8 eV, as often high as low. MgO's was about 3 eV too low, and that of an oxide of Al and Ti 1.5 eV too high. So a change in the barrier for electrons between insulators was no better than predicting none.", "caveats": ["By our own rule, a cell is partly crystallised if its cations' strongest Bragg peak is over half a perfect crystal's. Glassy ones have 0.15 to 0.4 of it, and some lie between.", "The hybrid's gaps of these glasses can miss those of real films by about 2 eV either way. Silica's is 9.9 eV against a measured 8.9 (Afanas'ev and Stesmans, 2000), and MgO's barriers on GaN are 2.3 eV for holes and 0.1 for electrons, against a measured 1.2 and 2.8 (Supardan and colleagues, 2019)."], "quench_ps": 13.8, "partly_crystallised": false, "strongest_bragg_peak_of_the_cations": 0.366, "barriers_ev": {"electrons": -0.25, "holes": 1.984}, "r2scan_gap_at_one_k_point_ev": 1.614, "largest_force_left_ev_angstrom": 0.14, "structure_from_learned_potential": {"lattice_angstrom": [[9.228, 5.328, 0.0], [-9.228, 5.328, 0.0], [0.0, 0.0, 48.007]], "sites_fractional": [["Si", 0.9989, 0.5029, 0.5694], ["Si", 0.1679, 0.8378, 0.5709], ["Si", 0.9964, 0.0034, 0.5713], ["Si", 0.1672, 0.3381, 0.5715], ["Si", 0.3305, 0.667, 0.5712], ["Si", 0.3307, 0.1682, 0.5706], ["Si", 0.4945, 0.5028, 0.572], ["Si", 0.6675, 0.8365, 0.5715], ["Si", 0.4984, 0.0041, 0.5701], ["Si", 0.6666, 0.335, 0.5703], ["Si", 0.8289, 0.6649, 0.5706], ["Si", 0.8288, 0.1664, 0.5711], ["C", 0.1661, 0.6701, 0.5578], ["C", 0.3322, 0.003, 0.557], ["C", 0.1644, 0.1689, 0.5584], ["C", 0.3314, 0.5021, 0.5571], ["C", 0.4992, 0.8355, 0.5588], ["C", 0.4988, 0.3365, 0.559], ["C", 0.6634, 0.6677, 0.5586], ["C", 0.8316, 0.0021, 0.5574], ["C", 0.6654, 0.1688, 0.5572], ["C", 0.8314, 0.5009, 0.5567], ["C", 0.9978, 0.8351, 0.559], ["C", 0.998, 0.3338, 0.5586], ["Si", 0.1668, 0.6674, 0.5184], ["Si", 0.3331, 0.0005, 0.5181], ["Si", 0.1661, 0.1671, 0.5187], ["Si", 0.3331, 0.5003, 0.5184], ["Si", 0.5, 0.8335, 0.5189], ["Si", 0.4997, 0.3341, 0.5188], ["Si", 0.6657, 0.6667, 0.5188], ["Si", 0.833, 0.0004, 0.5184], ["Si", 0.6666, 0.167, 0.5182], ["Si", 0.8328, 0.5, 0.518], ["Si", 0.9996, 0.8337, 0.5189], ["Si", 0.9997, 0.3331, 0.5187], ["C", 0.1667, 0.5, 0.5054], ["C", 0.3333, 0.8333, 0.5054], ["C", 0.1667, 1.0, 0.5054], ["C", 0.3333, 0.3333, 0.5054], ["C", 0.5, 0.6667, 0.5054], ["C", 0.5, 0.1667, 0.5054], ["C", 0.6667, 0.5, 0.5054], ["C", 0.8333, 0.8333, 0.5054], ["C", 0.6667, 1.0, 0.5054], ["C", 0.8333, 0.3333, 0.5054], ["C", 0.0, 0.6667, 0.5054], ["C", 0.0, 0.1667, 0.5054], ["Si", 0.1667, 0.5, 0.4659], ["Si", 0.3333, 0.8333, 0.4659], ["Si", 0.1667, 1.0, 0.4659], ["Si", 0.3333, 0.3333, 0.4659], ["Si", 0.5, 0.6667, 0.4659], ["Si", 0.5, 0.1667, 0.4659], ["Si", 0.6667, 0.5, 0.4659], ["Si", 0.8333, 0.8333, 0.4659], ["Si", 0.6667, 1.0, 0.4659], ["Si", 0.8333, 0.3333, 0.4659], ["Si", 0.0, 0.6667, 0.4659], ["Si", 0.0, 0.1667, 0.4659], ["C", 0.1667, 0.6667, 0.4528], ["C", 0.3333, 0.0, 0.4528], ["C", 0.1667, 0.1667, 0.4528], ["C", 0.3333, 0.5, 0.4528], ["C", 0.5, 0.8333, 0.4528], ["C", 0.5, 0.3333, 0.4528], ["C", 0.6667, 0.6667, 0.4528], ["C", 0.8333, 0.0, 0.4528], ["C", 0.6667, 0.1667, 0.4528], ["C", 0.8333, 0.5, 0.4528], ["C", 0.0, 0.8333, 0.4528], ["C", 0.0, 0.3333, 0.4528], ["Si", 0.1667, 0.6667, 0.4135], ["Si", 0.3333, 0.0, 0.4135], ["Si", 0.1667, 0.1667, 0.4135], ["Si", 0.3333, 0.5, 0.4135], ["Si", 0.5, 0.8333, 0.4135], ["Si", 0.5, 0.3333, 0.4135], ["Si", 0.6667, 0.6667, 0.4135], ["Si", 0.8333, 0.0, 0.4135], ["Si", 0.6667, 0.1667, 0.4135], ["Si", 0.8333, 0.5, 0.4135], ["Si", 0.0, 0.8333, 0.4135], ["Si", 0.0, 0.3333, 0.4135], ["C", 1.0, 0.5, 0.4005], ["C", 0.1667, 0.8333, 0.4005], ["C", 0.0, 0.0, 0.4005], ["C", 0.1667, 0.3333, 0.4005], ["C", 0.3333, 0.6667, 0.4005], ["C", 0.3333, 0.1667, 0.4005], ["C", 0.5, 0.5, 0.4005], ["C", 0.6667, 0.8333, 0.4005], ["C", 0.5, 1.0, 0.4005], ["C", 0.6667, 0.3333, 0.4005], ["C", 0.8333, 0.6667, 0.4005], ["C", 0.8333, 0.1667, 0.4005], ["Si", 1.0, 0.5, 0.361], ["Si", 0.1667, 0.8333, 0.361], ["Si", 0.0, 0.0, 0.361], ["Si", 0.1667, 0.3333, 0.361], ["Si", 0.3333, 0.6667, 0.361], ["Si", 0.3333, 0.1667, 0.361], ["Si", 0.5, 0.5, 0.361], ["Si", 0.6667, 0.8333, 0.361], ["Si", 0.5, 1.0, 0.361], ["Si", 0.6667, 0.3333, 0.361], ["Si", 0.8333, 0.6667, 0.361], ["Si", 0.8333, 0.1667, 0.361], ["C", 0.1667, 0.6667, 0.3479], ["C", 0.3333, 0.0, 0.3479], ["C", 0.1667, 0.1667, 0.3479], ["C", 0.3333, 0.5, 0.3479], ["C", 0.5, 0.8333, 0.3479], ["C", 0.5, 0.3333, 0.3479], ["C", 0.6667, 0.6667, 0.3479], ["C", 0.8333, 0.0, 0.3479], ["C", 0.6667, 0.1667, 0.3479], ["C", 0.8333, 0.5, 0.3479], ["C", 0.0, 0.8333, 0.3479], ["C", 0.0, 0.3333, 0.3479], ["H", 0.1667, 0.6667, 0.3256], ["H", 0.3333, 0.0, 0.3256], ["H", 0.1667, 0.1667, 0.3256], ["H", 0.3333, 0.5, 0.3256], ["H", 0.5, 0.8333, 0.3256], ["H", 0.5, 0.3333, 0.3256], ["H", 0.6667, 0.6667, 0.3256], ["H", 0.8333, 0.0, 0.3256], ["H", 0.6667, 0.1667, 0.3256], ["H", 0.8333, 0.5, 0.3256], ["H", 0.0, 0.8333, 0.3256], ["H", 0.0, 0.3333, 0.3256], ["Si", 0.0003, 0.5047, 0.9993], ["Si", 0.1678, 0.8397, 0.999], ["Si", 0.0051, 0.004, 0.9993], ["Si", 0.1705, 0.3378, 0.0005], ["Si", 0.3298, 0.6672, 0.9984], ["Si", 0.3367, 0.1727, 0.9998], ["Si", 0.5006, 0.5061, 0.0018], ["Si", 0.6696, 0.8358, 0.0013], ["Si", 0.5027, 0.0032, 0.9996], ["Si", 0.6647, 0.3321, 0.9991], ["Si", 0.8297, 0.6682, 0.9996], ["Si", 0.8331, 0.1655, 0.0004], ["C", 0.1666, 0.6716, 0.0125], ["C", 0.3356, 0.0042, 0.0126], ["C", 0.1691, 0.1698, 0.0132], ["C", 0.3336, 0.5046, 0.0139], ["C", 0.4996, 0.8342, 0.0121], ["C", 0.5017, 0.3376, 0.0131], ["C", 0.6672, 0.6697, 0.0143], ["C", 0.8372, 0.0017, 0.0134], ["C", 0.668, 0.1687, 0.0133], ["C", 0.8313, 0.5008, 0.012], ["C", 0.9992, 0.8343, 0.0124], ["C", 0.0003, 0.3357, 0.0122], ["Si", 0.1668, 0.6679, 0.0519], ["Si", 0.3337, 0.0006, 0.0521], ["Si", 0.1671, 0.167, 0.0524], ["Si", 0.3332, 0.5011, 0.0527], ["Si", 0.4993, 0.8331, 0.0519], ["Si", 0.5002, 0.3337, 0.0524], ["Si", 0.6669, 0.6672, 0.053], ["Si", 0.8344, 0.0003, 0.0525], ["Si", 0.6668, 0.1671, 0.0524], ["Si", 0.8329, 0.5, 0.0518], ["Si", 0.9998, 0.8333, 0.052], ["Si", 1.0, 0.3338, 0.052], ["C", 0.1667, 0.5, 0.0654], ["C", 0.3333, 0.8333, 0.0654], ["C", 0.1667, 1.0, 0.0654], ["C", 0.3333, 0.3333, 0.0654], ["C", 0.5, 0.6667, 0.0654], ["C", 0.5, 0.1667, 0.0654], ["C", 0.6667, 0.5, 0.0654], ["C", 0.8333, 0.8333, 0.0654], ["C", 0.6667, 1.0, 0.0654], ["C", 0.8333, 0.3333, 0.0654], ["C", 0.0, 0.6667, 0.0654], ["C", 0.0, 0.1667, 0.0654], ["Si", 0.1667, 0.5, 0.1049], ["Si", 0.3333, 0.8333, 0.1049], ["Si", 0.1667, 1.0, 0.1049], ["Si", 0.3333, 0.3333, 0.1049], ["Si", 0.5, 0.6667, 0.1049], ["Si", 0.5, 0.1667, 0.1049], ["Si", 0.6667, 0.5, 0.1049], ["Si", 0.8333, 0.8333, 0.1049], ["Si", 0.6667, 1.0, 0.1049], ["Si", 0.8333, 0.3333, 0.1049], ["Si", 0.0, 0.6667, 0.1049], ["Si", 0.0, 0.1667, 0.1049], ["C", 0.1667, 0.6667, 0.118], ["C", 0.3333, 0.0, 0.118], ["C", 0.1667, 0.1667, 0.118], ["C", 0.3333, 0.5, 0.118], ["C", 0.5, 0.8333, 0.118], ["C", 0.5, 0.3333, 0.118], ["C", 0.6667, 0.6667, 0.118], ["C", 0.8333, 0.0, 0.118], ["C", 0.6667, 0.1667, 0.118], ["C", 0.8333, 0.5, 0.118], ["C", 0.0, 0.8333, 0.118], ["C", 0.0, 0.3333, 0.118], ["Si", 0.1667, 0.6667, 0.1574], ["Si", 0.3333, 0.0, 0.1574], ["Si", 0.1667, 0.1667, 0.1574], ["Si", 0.3333, 0.5, 0.1574], ["Si", 0.5, 0.8333, 0.1574], ["Si", 0.5, 0.3333, 0.1574], ["Si", 0.6667, 0.6667, 0.1574], ["Si", 0.8333, 0.0, 0.1574], ["Si", 0.6667, 0.1667, 0.1574], ["Si", 0.8333, 0.5, 0.1574], ["Si", 0.0, 0.8333, 0.1574], ["Si", 0.0, 0.3333, 0.1574], ["C", 1.0, 0.5, 0.1703], ["C", 0.1667, 0.8333, 0.1703], ["C", 0.0, 0.0, 0.1703], ["C", 0.1667, 0.3333, 0.1703], ["C", 0.3333, 0.6667, 0.1703], ["C", 0.3333, 0.1667, 0.1703], ["C", 0.5, 0.5, 0.1703], ["C", 0.6667, 0.8333, 0.1703], ["C", 0.5, 1.0, 0.1703], ["C", 0.6667, 0.3333, 0.1703], ["C", 0.8333, 0.6667, 0.1703], ["C", 0.8333, 0.1667, 0.1703], ["Si", 1.0, 0.5, 0.2098], ["Si", 0.1667, 0.8333, 0.2098], ["Si", 0.0, 0.0, 0.2098], ["Si", 0.1667, 0.3333, 0.2098], ["Si", 0.3333, 0.6667, 0.2098], ["Si", 0.3333, 0.1667, 0.2098], ["Si", 0.5, 0.5, 0.2098], ["Si", 0.6667, 0.8333, 0.2098], ["Si", 0.5, 1.0, 0.2098], ["Si", 0.6667, 0.3333, 0.2098], ["Si", 0.8333, 0.6667, 0.2098], ["Si", 0.8333, 0.1667, 0.2098], ["C", 0.1667, 0.6667, 0.2229], ["C", 0.3333, 0.0, 0.2229], ["C", 0.1667, 0.1667, 0.2229], ["C", 0.3333, 0.5, 0.2229], ["C", 0.5, 0.8333, 0.2229], ["C", 0.5, 0.3333, 0.2229], ["C", 0.6667, 0.6667, 0.2229], ["C", 0.8333, 0.0, 0.2229], ["C", 0.6667, 0.1667, 0.2229], ["C", 0.8333, 0.5, 0.2229], ["C", 0.0, 0.8333, 0.2229], ["C", 0.0, 0.3333, 0.2229], ["H", 0.1667, 0.6667, 0.2452], ["H", 0.3333, 0.0, 0.2452], ["H", 0.1667, 0.1667, 0.2452], ["H", 0.3333, 0.5, 0.2452], ["H", 0.5, 0.8333, 0.2452], ["H", 0.5, 0.3333, 0.2452], ["H", 0.6667, 0.6667, 0.2452], ["H", 0.8333, 0.0, 0.2452], ["H", 0.6667, 0.1667, 0.2452], ["H", 0.8333, 0.5, 0.2452], ["H", 0.0, 0.8333, 0.2452], ["H", 0.0, 0.3333, 0.2452], ["O", 0.8738, 0.9277, 0.8535], ["Ti", 0.4735, 0.8517, 0.6623], ["O", 0.8083, 0.1511, 0.6053], ["O", 0.963, 0.0146, 0.798], ["O", 0.1243, 0.1802, 0.6966], ["O", 0.4549, 0.134, 0.7897], ["O", 0.6468, 0.3112, 0.9651], ["O", 0.001, 0.3896, 0.9135], ["O", 0.3399, 0.4019, 0.661], ["O", 0.0624, 0.8168, 0.8546], ["O", 0.2205, 0.2143, 0.9232], ["Ti", 0.1604, 0.1007, 0.7977], ["O", 0.4351, 0.2564, 0.6957], ["O", 0.5858, 0.6614, 0.7567], ["O", 0.3222, 0.1576, 0.6048], ["Ti", 0.3132, 0.3268, 0.696], ["O", 0.8177, 0.6391, 0.6044], ["O", 0.2941, 0.8411, 0.6565], ["O", 0.4733, 0.5047, 0.6061], ["Nb", 0.6717, 0.4802, 0.8872], ["O", 0.8202, 0.1388, 0.9667], ["O", 0.6527, 0.0022, 0.647], ["O", 0.5475, 0.4402, 0.7963], ["Nb", 0.5417, 0.1623, 0.9364], ["O", 0.7385, 0.3844, 0.8095], ["O", 0.4914, 0.1342, 0.6488], ["Nb", 0.8311, 0.9885, 0.631], ["Nb", 0.6674, 0.6613, 0.9383], ["O", 0.998, 0.8377, 0.6994], ["O", 0.192, 0.3519, 0.967], ["Ti", 0.6464, 0.1631, 0.6295], ["O", 0.2616, 0.2749, 0.7802], ["Nb", 0.9081, 0.4974, 0.7264], ["Ti", 0.0619, 0.8634, 0.7417], ["O", 0.8092, 0.3444, 0.6486], ["Nb", 0.0643, 0.9712, 0.864], ["O", 0.1701, 0.8662, 0.965], ["O", 0.9614, 0.6487, 0.6517], ["O", 0.1659, 0.7027, 0.9165], ["Nb", 0.5315, 0.784, 0.774], ["O", 0.3096, 0.6557, 0.9647], ["Ti", 0.5911, 0.2854, 0.7149], ["O", 0.0059, 0.5173, 0.9657], ["Ti", 0.3579, 0.9849, 0.7611], ["O", 0.3767, 0.837, 0.7708], ["O", 0.7939, 0.6976, 0.8156], ["Ti", 0.6939, 0.513, 0.8276], ["O", 0.6413, 0.0782, 0.9177], ["O", 0.6619, 0.8118, 0.9183], ["O", 0.1858, 0.8584, 0.6047], ["Nb", 0.9666, 0.3417, 0.6681], ["O", 0.1359, 0.4747, 0.6528], ["O", 0.1819, 0.3561, 0.6053], ["O", 0.3428, 0.4336, 0.7273], ["O", 0.9662, 0.6663, 0.7483], ["Nb", 0.1722, 0.009, 0.9393], ["Nb", 0.9524, 0.0041, 0.6988], ["O", 0.2408, 0.9258, 0.7284], ["O", 0.7858, 0.6459, 0.9106], ["Nb", 0.326, 0.5065, 0.6301], ["O", 0.5156, 0.0147, 0.9657], ["O", 0.1932, 0.0958, 0.8347], ["O", 0.6336, 0.8458, 0.8075], ["O", 0.976, 0.3769, 0.7067], ["O", 0.4491, 0.6828, 0.6534], ["O", 0.8038, 0.6665, 0.966], ["Nb", 0.1469, 0.5612, 0.936], ["O", 0.4976, 0.0239, 0.6041], ["O", 0.3245, 0.6552, 0.6049], ["O", 0.0906, 0.649, 0.7016], ["Nb", 0.7367, 0.9989, 0.9366], ["O", 0.9699, 0.971, 0.737], ["O", 0.5433, 0.3723, 0.7468], ["O", 0.6798, 0.8347, 0.9671], ["O", 0.1666, 0.9862, 0.6564], ["Nb", 0.1011, 0.7756, 0.6756], ["O", 0.6818, 0.3357, 0.6049], ["O", 0.5271, 0.116, 0.7397], ["O", 0.2604, 0.4668, 0.9182], ["Nb", 0.0744, 0.2656, 0.9058], ["O", 0.5615, 0.4845, 0.8572], ["Nb", 0.3019, 0.0137, 0.6308], ["O", 0.5015, 0.5194, 0.9676], ["O", 0.0769, 0.9512, 0.9056], ["O", 0.8513, 0.8981, 0.6617], ["O", 0.9456, 0.1694, 0.6554], ["O", 0.1714, 0.9593, 0.7757], ["Ti", 0.8553, 0.5145, 0.6239], ["O", 0.9908, 0.509, 0.6036], ["O", 0.8009, 0.5035, 0.8601], ["O", 0.8046, 0.0383, 0.7058], ["Ti", 0.8135, 0.8752, 0.8178], ["O", 0.0276, 0.0117, 0.9652], ["O", 0.6097, 0.3041, 0.9068], ["Ti", 0.3405, 0.3891, 0.9407], ["O", 0.3432, 0.1832, 0.9654], ["O", 0.6793, 0.1966, 0.6977], ["Nb", 0.6108, 0.3104, 0.7792], ["O", 0.3567, 0.0506, 0.9225], ["O", 0.6886, 0.8482, 0.6056], ["Nb", 0.4147, 0.4604, 0.7652], ["O", 0.6452, 0.95, 0.7522], ["O", 0.0818, 0.2255, 0.871], ["O", 0.5193, 0.4929, 0.9188], ["O", 0.7602, 0.4775, 0.705], ["O", 0.3587, 0.5791, 0.7824], ["O", 0.9806, 0.0094, 0.6056], ["Ti", 0.6332, 0.0302, 0.7186], ["O", 0.4973, 0.8775, 0.6992], ["O", 0.908, 0.0832, 0.9175], ["O", 0.7826, 0.3579, 0.7526]]}, "structure_after_r2scan": {"lattice_angstrom": [[9.228, 5.328, 0.0], [-9.228, 5.328, 0.0], [0.0, 0.0, 48.007]], "sites_fractional": [["Si", 0.9996, 0.5002, 0.5693], ["Si", 0.1691, 0.8346, 0.5709], ["Si", 0.9976, 0.0007, 0.5711], ["Si", 0.1684, 0.3352, 0.5715], ["Si", 0.3316, 0.6636, 0.5715], ["Si", 0.3311, 0.1648, 0.5707], ["Si", 0.4961, 0.4997, 0.5716], ["Si", 0.6685, 0.8336, 0.5714], ["Si", 0.4989, 0.001, 0.57], ["Si", 0.6674, 0.3318, 0.5703], ["Si", 0.83, 0.6619, 0.5707], ["Si", 0.8294, 0.1629, 0.571], ["C", 0.1671, 0.6672, 0.558], ["C", 0.3329, 0.0004, 0.557], ["C", 0.1655, 0.1666, 0.5584], ["C", 0.3325, 0.4995, 0.5571], ["C", 0.4998, 0.8327, 0.559], ["C", 0.4995, 0.3333, 0.559], ["C", 0.6647, 0.6651, 0.5585], ["C", 0.8325, 0.9994, 0.5573], ["C", 0.666, 0.166, 0.5572], ["C", 0.8321, 0.4983, 0.5567], ["C", 0.9988, 0.8324, 0.5591], ["C", 0.9988, 0.3313, 0.5587], ["Si", 0.1671, 0.6669, 0.5185], ["Si", 0.3332, 0.0001, 0.5181], ["Si", 0.1663, 0.1667, 0.5187], ["Si", 0.3332, 0.4999, 0.5184], ["Si", 0.5, 0.833, 0.5189], ["Si", 0.4998, 0.3334, 0.5188], ["Si", 0.6659, 0.6663, 0.5188], ["Si", 0.833, 0.9999, 0.5184], ["Si", 0.6667, 0.1666, 0.5182], ["Si", 0.8328, 0.4995, 0.5179], ["Si", 0.9997, 0.8331, 0.5189], ["Si", 0.9998, 0.3326, 0.5187], ["C", 0.1667, 0.5, 0.5054], ["C", 0.3333, 0.8333, 0.5054], ["C", 0.1667, 1.0, 0.5054], ["C", 0.3333, 0.3333, 0.5054], ["C", 0.5, 0.6667, 0.5054], ["C", 0.5, 0.1667, 0.5054], ["C", 0.6667, 0.5, 0.5054], ["C", 0.8333, 0.8333, 0.5054], ["C", 0.6667, 1.0, 0.5054], ["C", 0.8333, 0.3333, 0.5054], ["C", 0.0, 0.6667, 0.5054], ["C", 0.0, 0.1667, 0.5054], ["Si", 0.1667, 0.5, 0.4659], ["Si", 0.3333, 0.8333, 0.4659], ["Si", 0.1667, 1.0, 0.4659], ["Si", 0.3333, 0.3333, 0.4659], ["Si", 0.5, 0.6667, 0.4659], ["Si", 0.5, 0.1667, 0.4659], ["Si", 0.6667, 0.5, 0.4659], ["Si", 0.8333, 0.8333, 0.4659], ["Si", 0.6667, 1.0, 0.4659], ["Si", 0.8333, 0.3333, 0.4659], ["Si", 0.0, 0.6667, 0.4659], ["Si", 0.0, 0.1667, 0.4659], ["C", 0.1667, 0.6667, 0.4528], ["C", 0.3333, 0.0, 0.4528], ["C", 0.1667, 0.1667, 0.4528], ["C", 0.3333, 0.5, 0.4528], ["C", 0.5, 0.8333, 0.4528], ["C", 0.5, 0.3333, 0.4528], ["C", 0.6667, 0.6667, 0.4528], ["C", 0.8333, 0.0, 0.4528], ["C", 0.6667, 0.1667, 0.4528], ["C", 0.8333, 0.5, 0.4528], ["C", 0.0, 0.8333, 0.4528], ["C", 0.0, 0.3333, 0.4528], ["Si", 0.1667, 0.6667, 0.4135], ["Si", 0.3333, 0.0, 0.4135], ["Si", 0.1667, 0.1667, 0.4135], ["Si", 0.3333, 0.5, 0.4135], ["Si", 0.5, 0.8333, 0.4135], ["Si", 0.5, 0.3333, 0.4135], ["Si", 0.6667, 0.6667, 0.4135], ["Si", 0.8333, 0.0, 0.4135], ["Si", 0.6667, 0.1667, 0.4135], ["Si", 0.8333, 0.5, 0.4135], ["Si", 0.0, 0.8333, 0.4135], ["Si", 0.0, 0.3333, 0.4135], ["C", 1.0, 0.5, 0.4005], ["C", 0.1667, 0.8333, 0.4005], ["C", 0.0, 0.0, 0.4005], ["C", 0.1667, 0.3333, 0.4005], ["C", 0.3333, 0.6667, 0.4005], ["C", 0.3333, 0.1667, 0.4005], ["C", 0.5, 0.5, 0.4005], ["C", 0.6667, 0.8333, 0.4005], ["C", 0.5, 1.0, 0.4005], ["C", 0.6667, 0.3333, 0.4005], ["C", 0.8333, 0.6667, 0.4005], ["C", 0.8333, 0.1667, 0.4005], ["Si", 1.0, 0.5, 0.361], ["Si", 0.1667, 0.8333, 0.361], ["Si", 0.0, 0.0, 0.361], ["Si", 0.1667, 0.3333, 0.361], ["Si", 0.3333, 0.6667, 0.361], ["Si", 0.3333, 0.1667, 0.361], ["Si", 0.5, 0.5, 0.361], ["Si", 0.6667, 0.8333, 0.361], ["Si", 0.5, 1.0, 0.361], ["Si", 0.6667, 0.3333, 0.361], ["Si", 0.8333, 0.6667, 0.361], ["Si", 0.8333, 0.1667, 0.361], ["C", 0.1667, 0.6667, 0.3479], ["C", 0.3333, 0.0, 0.3479], ["C", 0.1667, 0.1667, 0.3479], ["C", 0.3333, 0.5, 0.3479], ["C", 0.5, 0.8333, 0.3479], ["C", 0.5, 0.3333, 0.3479], ["C", 0.6667, 0.6667, 0.3479], ["C", 0.8333, 0.0, 0.3479], ["C", 0.6667, 0.1667, 0.3479], ["C", 0.8333, 0.5, 0.3479], ["C", 0.0, 0.8333, 0.3479], ["C", 0.0, 0.3333, 0.3479], ["H", 0.1667, 0.6667, 0.3256], ["H", 0.3333, 0.0, 0.3256], ["H", 0.1667, 0.1667, 0.3256], ["H", 0.3333, 0.5, 0.3256], ["H", 0.5, 0.8333, 0.3256], ["H", 0.5, 0.3333, 0.3256], ["H", 0.6667, 0.6667, 0.3256], ["H", 0.8333, 0.0, 0.3256], ["H", 0.6667, 0.1667, 0.3256], ["H", 0.8333, 0.5, 0.3256], ["H", 0.0, 0.8333, 0.3256], ["H", 0.0, 0.3333, 0.3256], ["Si", 0.0009, 0.5023, 0.9988], ["Si", 0.1682, 0.8375, 0.9997], ["Si", 0.0039, 0.0015, 0.9996], ["Si", 0.1704, 0.3357, 0.0002], ["Si", 0.3309, 0.6653, 0.9988], ["Si", 0.3343, 0.171, 0.0005], ["Si", 0.5011, 0.5039, 0.0017], ["Si", 0.6695, 0.8331, 0.0009], ["Si", 0.5005, 0.9997, 0.0009], ["Si", 0.6636, 0.3282, 0.9988], ["Si", 0.8307, 0.6653, 0.0002], ["Si", 0.8322, 0.162, 0.9999], ["C", 0.1669, 0.6695, 0.0124], ["C", 0.3344, 0.0027, 0.0131], ["C", 0.167, 0.1677, 0.0134], ["C", 0.334, 0.5021, 0.0137], ["C", 0.5, 0.8318, 0.0123], ["C", 0.5018, 0.3356, 0.013], ["C", 0.6674, 0.6674, 0.0141], ["C", 0.8365, 0.9994, 0.0132], ["C", 0.668, 0.1662, 0.0132], ["C", 0.8315, 0.4976, 0.0117], ["C", 0.9993, 0.8325, 0.0125], ["C", 1.0, 0.3332, 0.0116], ["Si", 0.1667, 0.6673, 0.0519], ["Si", 0.3333, 0.0003, 0.0524], ["Si", 0.1664, 0.1667, 0.0525], ["Si", 0.3333, 0.5005, 0.0526], ["Si", 0.4996, 0.8324, 0.0521], ["Si", 0.5004, 0.3335, 0.0524], ["Si", 0.6667, 0.6668, 0.0529], ["Si", 0.8343, 0.9999, 0.0524], ["Si", 0.6671, 0.1669, 0.0524], ["Si", 0.8328, 0.4991, 0.0518], ["Si", 0.9997, 0.833, 0.0521], ["Si", 0.9998, 0.3331, 0.0518], ["C", 0.1667, 0.5, 0.0654], ["C", 0.3333, 0.8333, 0.0654], ["C", 0.1667, 1.0, 0.0654], ["C", 0.3333, 0.3333, 0.0654], ["C", 0.5, 0.6667, 0.0654], ["C", 0.5, 0.1667, 0.0654], ["C", 0.6667, 0.5, 0.0654], ["C", 0.8333, 0.8333, 0.0654], ["C", 0.6667, 1.0, 0.0654], ["C", 0.8333, 0.3333, 0.0654], ["C", 0.0, 0.6667, 0.0654], ["C", 0.0, 0.1667, 0.0654], ["Si", 0.1667, 0.5, 0.1049], ["Si", 0.3333, 0.8333, 0.1049], ["Si", 0.1667, 1.0, 0.1049], ["Si", 0.3333, 0.3333, 0.1049], ["Si", 0.5, 0.6667, 0.1049], ["Si", 0.5, 0.1667, 0.1049], ["Si", 0.6667, 0.5, 0.1049], ["Si", 0.8333, 0.8333, 0.1049], ["Si", 0.6667, 1.0, 0.1049], ["Si", 0.8333, 0.3333, 0.1049], ["Si", 0.0, 0.6667, 0.1049], ["Si", 0.0, 0.1667, 0.1049], ["C", 0.1667, 0.6667, 0.118], ["C", 0.3333, 0.0, 0.118], ["C", 0.1667, 0.1667, 0.118], ["C", 0.3333, 0.5, 0.118], ["C", 0.5, 0.8333, 0.118], ["C", 0.5, 0.3333, 0.118], ["C", 0.6667, 0.6667, 0.118], ["C", 0.8333, 0.0, 0.118], ["C", 0.6667, 0.1667, 0.118], ["C", 0.8333, 0.5, 0.118], ["C", 0.0, 0.8333, 0.118], ["C", 0.0, 0.3333, 0.118], ["Si", 0.1667, 0.6667, 0.1574], ["Si", 0.3333, 0.0, 0.1574], ["Si", 0.1667, 0.1667, 0.1574], ["Si", 0.3333, 0.5, 0.1574], ["Si", 0.5, 0.8333, 0.1574], ["Si", 0.5, 0.3333, 0.1574], ["Si", 0.6667, 0.6667, 0.1574], ["Si", 0.8333, 0.0, 0.1574], ["Si", 0.6667, 0.1667, 0.1574], ["Si", 0.8333, 0.5, 0.1574], ["Si", 0.0, 0.8333, 0.1574], ["Si", 0.0, 0.3333, 0.1574], ["C", 1.0, 0.5, 0.1703], ["C", 0.1667, 0.8333, 0.1703], ["C", 0.0, 0.0, 0.1703], ["C", 0.1667, 0.3333, 0.1703], ["C", 0.3333, 0.6667, 0.1703], ["C", 0.3333, 0.1667, 0.1703], ["C", 0.5, 0.5, 0.1703], ["C", 0.6667, 0.8333, 0.1703], ["C", 0.5, 1.0, 0.1703], ["C", 0.6667, 0.3333, 0.1703], ["C", 0.8333, 0.6667, 0.1703], ["C", 0.8333, 0.1667, 0.1703], ["Si", 1.0, 0.5, 0.2098], ["Si", 0.1667, 0.8333, 0.2098], ["Si", 0.0, 0.0, 0.2098], ["Si", 0.1667, 0.3333, 0.2098], ["Si", 0.3333, 0.6667, 0.2098], ["Si", 0.3333, 0.1667, 0.2098], ["Si", 0.5, 0.5, 0.2098], ["Si", 0.6667, 0.8333, 0.2098], ["Si", 0.5, 1.0, 0.2098], ["Si", 0.6667, 0.3333, 0.2098], ["Si", 0.8333, 0.6667, 0.2098], ["Si", 0.8333, 0.1667, 0.2098], ["C", 0.1667, 0.6667, 0.2229], ["C", 0.3333, 0.0, 0.2229], ["C", 0.1667, 0.1667, 0.2229], ["C", 0.3333, 0.5, 0.2229], ["C", 0.5, 0.8333, 0.2229], ["C", 0.5, 0.3333, 0.2229], ["C", 0.6667, 0.6667, 0.2229], ["C", 0.8333, 0.0, 0.2229], ["C", 0.6667, 0.1667, 0.2229], ["C", 0.8333, 0.5, 0.2229], ["C", 0.0, 0.8333, 0.2229], ["C", 0.0, 0.3333, 0.2229], ["H", 0.1667, 0.6667, 0.2452], ["H", 0.3333, 0.0, 0.2452], ["H", 0.1667, 0.1667, 0.2452], ["H", 0.3333, 0.5, 0.2452], ["H", 0.5, 0.8333, 0.2452], ["H", 0.5, 0.3333, 0.2452], ["H", 0.6667, 0.6667, 0.2452], ["H", 0.8333, 0.0, 0.2452], ["H", 0.6667, 0.1667, 0.2452], ["H", 0.8333, 0.5, 0.2452], ["H", 0.0, 0.8333, 0.2452], ["H", 0.0, 0.3333, 0.2452], ["O", 0.8784, 0.9032, 0.8553], ["Ti", 0.4825, 0.8431, 0.663], ["O", 0.8082, 0.144, 0.6052], ["O", 0.968, 0.978, 0.799], ["O", 0.1326, 0.1702, 0.6951], ["O", 0.4489, 0.1034, 0.7917], ["O", 0.6432, 0.3018, 0.9647], ["O", 0.0137, 0.3894, 0.9122], ["O", 0.3498, 0.3975, 0.6614], ["O", 0.0633, 0.7899, 0.8569], ["O", 0.2233, 0.2072, 0.9217], ["Ti", 0.1655, 0.0687, 0.7996], ["O", 0.4398, 0.2366, 0.6964], ["O", 0.5951, 0.6313, 0.759], ["O", 0.3229, 0.1512, 0.6051], ["Ti", 0.3237, 0.3142, 0.6956], ["O", 0.8195, 0.6341, 0.6045], ["O", 0.3039, 0.8325, 0.6565], ["O", 0.478, 0.4993, 0.6059], ["Nb", 0.6832, 0.456, 0.8889], ["O", 0.8172, 0.1313, 0.966], ["O", 0.6566, 0.9953, 0.6473], ["O", 0.5525, 0.4084, 0.7968], ["Nb", 0.5521, 0.1439, 0.9371], ["O", 0.7343, 0.3423, 0.8109], ["O", 0.4956, 0.129, 0.6488], ["Nb", 0.835, 0.9811, 0.6308], ["Nb", 0.6751, 0.6447, 0.9383], ["O", 0.0072, 0.8237, 0.6994], ["O", 0.1926, 0.3479, 0.9664], ["Ti", 0.6509, 0.1577, 0.6295], ["O", 0.2655, 0.2437, 0.7812], ["Nb", 0.9128, 0.4767, 0.7274], ["Ti", 0.0737, 0.8481, 0.7418], ["O", 0.8141, 0.3355, 0.6488], ["Nb", 0.0688, 0.946, 0.8659], ["O", 0.173, 0.8655, 0.9655], ["O", 0.9647, 0.6371, 0.652], ["O", 0.1802, 0.7002, 0.917], ["Nb", 0.5391, 0.7536, 0.7755], ["O", 0.3149, 0.6536, 0.9651], ["Ti", 0.5948, 0.2626, 0.716], ["O", 0.0106, 0.5142, 0.9651], ["Ti", 0.365, 0.958, 0.7627], ["O", 0.3848, 0.8098, 0.7716], ["O", 0.7997, 0.6671, 0.8173], ["Ti", 0.7007, 0.4805, 0.8294], ["O", 0.6392, 0.0426, 0.9192], ["O", 0.6915, 0.8013, 0.9174], ["O", 0.1891, 0.8514, 0.6048], ["Nb", 0.9754, 0.3353, 0.6671], ["O", 0.1452, 0.4718, 0.6526], ["O", 0.1852, 0.3503, 0.6055], ["O", 0.3516, 0.4097, 0.7284], ["O", 0.9729, 0.6504, 0.7477], ["Nb", 0.1761, 0.0084, 0.9408], ["Nb", 0.9659, 0.9907, 0.6987], ["O", 0.2542, 0.9115, 0.729], ["O", 0.796, 0.6208, 0.9116], ["Nb", 0.3324, 0.5, 0.6297], ["O", 0.5034, 0.0062, 0.967], ["O", 0.2008, 0.0664, 0.8361], ["O", 0.6394, 0.8162, 0.8091], ["O", 0.9765, 0.3585, 0.706], ["O", 0.4604, 0.6775, 0.6526], ["O", 0.8102, 0.661, 0.9662], ["Nb", 0.1562, 0.5566, 0.9364], ["O", 0.4985, 0.0189, 0.6042], ["O", 0.3272, 0.6484, 0.6052], ["O", 0.0955, 0.6319, 0.701], ["Nb", 0.7599, 0.989, 0.9363], ["O", 0.9919, 0.9649, 0.7369], ["O", 0.5443, 0.3408, 0.7482], ["O", 0.6836, 0.8285, 0.9666], ["O", 0.1723, 0.9735, 0.6566], ["Nb", 0.1101, 0.761, 0.6754], ["O", 0.6841, 0.3305, 0.6049], ["O", 0.5422, 0.0957, 0.7434], ["O", 0.2757, 0.4653, 0.9183], ["Nb", 0.0893, 0.2688, 0.9033], ["O", 0.5687, 0.4515, 0.8578], ["Nb", 0.3073, 0.0073, 0.6304], ["O", 0.5049, 0.5154, 0.9671], ["O", 0.0849, 0.936, 0.9069], ["O", 0.86, 0.8915, 0.6611], ["O", 0.9523, 0.1644, 0.6538], ["O", 0.1755, 0.9271, 0.7768], ["Ti", 0.8554, 0.5084, 0.6239], ["O", 0.991, 0.5042, 0.6037], ["O", 0.8114, 0.4814, 0.8606], ["O", 0.8151, 0.0201, 0.7064], ["Ti", 0.8188, 0.844, 0.82], ["O", 0.0234, 0.0067, 0.965], ["O", 0.6369, 0.2829, 0.9062], ["Ti", 0.3443, 0.3769, 0.9412], ["O", 0.3326, 0.1829, 0.9662], ["O", 0.676, 0.1677, 0.6992], ["Nb", 0.6118, 0.2745, 0.7803], ["O", 0.3674, 0.0579, 0.9238], ["O", 0.6902, 0.8425, 0.6055], ["Nb", 0.4183, 0.4279, 0.7669], ["O", 0.6524, 0.9167, 0.753], ["O", 0.0953, 0.227, 0.8686], ["O", 0.5299, 0.4695, 0.9189], ["O", 0.7608, 0.4524, 0.7063], ["O", 0.3634, 0.5505, 0.7829], ["O", 0.9841, 0.0057, 0.6054], ["Ti", 0.6431, 0.0058, 0.7203], ["O", 0.5061, 0.8581, 0.7004], ["O", 0.9269, 0.084, 0.9157], ["O", 0.792, 0.3392, 0.7536]]}, "definitions": "The barrier for holes is the channel's valence edge less the insulator's, and that for electrons is the insulator's conduction edge less the channel's. By our own rule, the glass's valence edge passes over one filled level for every 20 anions, which in oxides usually puts it 0.2 to 0.7 eV under the highest, and with nitrogen can put it further. Its conduction edge passes over up to as many empty levels that are spread over fewer than ten atoms.", "run_times": ["r²SCAN and HSE06 on the channel's crystal (8 atoms): 8 s on 16 vCPUs (Intel Xeon).", "melt, quench and vibrations of the glass with PET-MAD, 6 runs (99 atoms): 2,162 to 2,311 s each on 4 vCPUs (AMD EPYC).", "r²SCAN relaxation of the glass in the DFT code, 6 runs (99 atoms): 244 to 879 s each on 16 vCPUs (Intel Xeon).", "levels of the glass in the DFT code, once with HSE06 and twice with dielectric-dependent PBE0, 6 runs (99 atoms): 373 to 665 s each on 16 vCPUs (Intel Xeon).", "melt and quench of the insulator on the channel with PET-MAD, 10 runs (279 atoms): 1,101 to 1,541 s each on 16 vCPUs (AMD EPYC).", "r²SCAN relaxation of the stack in the DFT code, 10 runs (375 atoms): 203 to 591 s each on 16 vCPUs (Intel Xeon)."]}